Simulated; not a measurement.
{"formula": "PdCu8", "space_group": "I4/mmm", "property": "relaxed structure and formation energy", "method": {"name": "r²SCAN", "program": "dft", "known_error": "On alloys and other crystals with few anions or none in our tests, it missed measured formation enthalpies by 0.05 eV per atom and volumes by 1.5% on average. Its competing phases and elements may have used any of our builds. Put on one zero, their energies agreed within 0.13 meV per atom in nine of ten, but about one magnetic run in fifty ended in another state."}, "notes": ["A learned potential took the relaxation's first steps, and DFT finished it. No distortion of lower symmetry was looked for, except any that an order of spins or orbitals brings, so the crystal may be unstable against one.", "The hull is built from a list of measured and predicted phases of these elements, in the same method. Most of those were relaxed by a learned potential and then loosely by DFT, which in a few left the potential's cell as it was.", "In our tests the cohesive energies of 22 transition metals missed by 0.4 eV per atom on average, and a compound carries its elements' errors in proportion.", "The states at the Fermi level are averaged over about 0.1 eV.", "A label such as Cu1 counts that element's sites, in the structure's order.", "The formation energy is relative to fcc Pd (ferromagnetic in r²SCAN, unlike the real metal; the moments lower that metal by about 10 meV per Pd atom) and fcc Cu.", "Our list of phases has no other structure of this formula, so none was compared."], "values": {"formation_energy_eV_per_atom": -0.045, "energy_above_hull_meV_per_atom": 0, "cohesive_energy_eV_per_atom": 3.96, "band_gap_eV": 0.0, "states_at_fermi_level_per_eV_per_atom": 0.27, "unenhanced_sommerfeld_coefficient_mJ_per_K2_per_mol_of_atoms": 0.64, "density_g_per_cm3": 9.57, "volume_Å3_per_atom": 11.86, "magnetic_order": "none", "dimensions_of_bonding": 3, "is_polar": false, "nearest_neighbours_Å": {"Cu–Cu": 2.5, "Pd–Cu": 2.59}, "neighbours": {"Pd": "12 Cu at 2.59 Å [cuboctahedron]", "Cu1": "10 Cu at 2.50 to 2.62 Å and 2 Pd at 2.59 Å [cuboctahedron]", "Cu2": "11 Cu (1 at 2.50, 6 at 2.53 and 4 at 2.58 Å) and 1 Pd at 2.59 Å [cuboctahedron]"}, "shortest_distances_of_other_pairs_Å": {"Pd–Pd": 3.63}, "lowest_mixture_of_other_formulas": [{"formula": "Cu", "share_of_atoms": 0.556}, {"formula": "PdCu3", "space_group": "P4/mmm", "share_of_atoms": 0.444, "formation_energy_eV_per_atom": -0.102, "structure_is_from": "the Materials Project"}], "energy_above_that_mixture_meV_per_atom": 0}, "structure": {"cell": {"a": 7.673, "c": 3.625}, "sites": [["Pd", "2a", 0, 0, 0], ["Cu", "8h", 0.3292, 0.3292, 0], ["Cu", "8i", 0.3371, 0, 0]], "relaxed_in": "r²SCAN", "before_relaxation": {"source": "a calculated one from the Alexandria database", "space_group": "I4/mmm", "cell": {"a": 7.773, "c": 3.678}, "sites": [["Pd", "2a", 0, 0, 0], ["Cu", "8h", 0.3294, 0.3294, 0], ["Cu", "8i", 0.3368, 0, 0]]}}, "notes_on_the_results": {"notes": ["The relaxed crystal is itself among the listed phases, one from Alexandria.", "No lower state came from starting with parallel spins."]}, "run_times": {"relaxation_and_ground_state": ["The learned potential PET-MAD, first guess at the structure, which DFT may not use (9 atoms): 9 s on 4 vCPUs (Intel Xeon).", "r²SCAN single point, 5 runs (9 atoms): from 7 s (320 k-points, light settings) to 27 s (1,029 k-points) on 4 vCPUs (AMD EPYC), summing to 73 s.", "r²SCAN relaxation (9 atoms, 360 k-points, 5 steps): 17 s on 4 vCPUs (AMD EPYC).", "r²SCAN single point with band energies (9 atoms, 375 k-points, bands at 229 k-points): 11 s on 16 vCPUs (AMD EPYC).", "Together these used 9.5 vCPU-minutes."]}}